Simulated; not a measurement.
{"formula": "LiVO2", "space_group": "R-3m", "property": "relaxed structure and ground state", "method": {"name": "LDA", "program": "dft", "in_general": "The crystal is relaxed with density functional theory in a plane-wave PAW code, using LDA, the local density approximation, with spin. DFT starts from a learned potential's guess (PET-MAD or PET-OMat) where that lies near the starting structure, and from the starting structure too where the guess goes far. A few collinear magnetic orders are tried wherever a moment survives, and the relaxation keeps the starting symmetry unless such an order lowers it. All this is at 0 K, for perfectly ordered crystals, without zero-point energy, spin–orbit coupling, a Hubbard U or long-range dispersion forces.", "caveats": ["Its PAW files were made for PBE, and in tests two programs' LDA formation energies typically differed by 0.01 eV per atom, and by 0.02 in oxides."]}, "structure": {"cell": {"a": 2.73, "c": 14.653}, "sites": [["Li", "3a", 0, 0, 0], ["V", "3b", 0, 0, 0.5], ["O", "6c", 0, 0, 0.2477]], "relaxed_in": "LDA", "starting_structure": "a calculated one from the Materials Project", "before_relaxation": {"space_group": "R-3m", "cell": {"a": 2.888, "c": 14.577}, "sites": [["Li", "3a", 0, 0, 0], ["V", "3b", 0, 0, 0.5], ["O", "6c", 0, 0, 0.2451]]}}, "values": {"volume_Å3_per_atom": 7.88, "density_g_per_cm3": 4.74, "formation_energy_eV_per_atom": -2.571, "band_gap_eV": 0.0, "magnetic_order": "none"}, "notes_on_the_results": {"notes": ["Relaxed LiVO₂: space group R-3m, 4 atoms in the primitive cell, 7.88 Å³ per atom, 4.74 g/cm³", "Neighbours: Li has 6 O at 2.01 Å [LiO₆ octahedron, angles 85 to 95°]. V has 6 O at 1.97 Å [VO₆ octahedron]. O has 3 V at 1.97 Å and 3 Li at 2.01 Å. The shortest Li–Li distance is 2.73 Å, V–V 2.73 Å and Li–V 2.91 Å.", "Formation energy: −2.571 eV per atom, from bcc Li (space group Im-3m), bcc V (space group Im-3m) and O₂ molecules.", "Magnetism: no moments. No lower state came from starting with parallel or opposed spins.", "Band gap (LDA): none, so it is a metal. The density of states at the Fermi level, averaged over about 0.1 eV, is 0.50 per eV per atom."]}, "run_times": {"this_calculation": ["LDA single point, 9 runs: from 3 s (4 atoms, 578 k-points, light settings) to 7 s (8 atoms, 392 k-points, spin-polarised, light settings) on 4 vCPUs (AMD EPYC), summing to 38 s.", "LDA relaxation, 3 runs (4 atoms, 1,323 k-points): from 4 s (2 steps) to 11 s (spin-polarised, 8 steps) on 4 vCPUs (AMD EPYC), summing to 24 s.", "LDA relaxation (4 atoms, 6,912 k-points, 5 steps): 21 s on 16 vCPUs (Intel Xeon).", "LDA single point with band energies (4 atoms, 1,372 k-points, bands at 663 k-points): 5 s on 4 vCPUs (AMD EPYC).", "Together these used 10 vCPU-minutes."]}}